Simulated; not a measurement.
{"formula": "ZnGaPS", "space_group": "R3m", "property": "Bader charges", "method": {"name": "r²SCAN, with Bader's analysis of the density", "program": "our DFT code", "known_error": "In our tests on over 100 crystals, our DFT code's and VASP's mean charges of an element differed by 0.01 e in the median, and by about 0.3 e at most, in perchlorates, where our DFT code's match a calculation with all the electrons."}, "notes": ["A Bader charge is not an oxidation state: in a salt it's usually smaller, and in an alloy it also counts how the atoms share the space.", "Our own script averages the atoms' charges, and gives any maximum of the density on a bond between two like atoms of a non-metal or metalloid to those atoms.", "The remaining notes are on the crystal's structure and ground state.", "The gap in r²SCAN is typically 20 to 30% too narrow, by our tests."], "structure": {"cell": {"a": 3.834, "c": 18.833}, "sites": [["Zn", "3a", 0, 0, 0], ["Ga", "3a", 0, 0, 0.4972], ["P", "3a", 0, 0, 0.1242], ["S", "3a", 0, 0, 0.6218]], "relaxed_in": "r²SCAN", "starting_structure": "a calculated one from the Materials Project"}, "values": {"mean_charges_e": {"Zn": 0.88, "Ga": 1.0, "P": -0.91, "S": -0.97}, "mean_basin_volumes_Å3": {"Zn": 13.8, "Ga": 14.2, "P": 25.9, "S": 26.0}}, "ground_state": {"method": "r²SCAN", "program": "our DFT code", "energy_above_hull_meV_per_atom": 25, "magnetic_order": "none"}, "run_times": {"this_property": ["Our DFT code, r²SCAN single point with Bader charges (4 atoms, 500 k-points): 4 s on 4 vCPUs (AMD EPYC)."]}}